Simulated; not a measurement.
{"formula": "Na2AgSrBr5", "space_group": "Cmc2_1", "property": "Bader charges", "method": {"name": "r²SCAN+rVV10, with Bader's analysis of the density", "program": "our DFT code", "known_error": "In our tests on over 100 crystals, our DFT code's and VASP's mean charges of an element differed by 0.01 e in the median, and by about 0.3 e at most, in perchlorates, where our DFT code's match a calculation with all the electrons."}, "notes": ["Sites are numbered by element in the order of the structure's list, and are given only where an element's atoms differ by 0.05 e or more.", "A Bader charge is not an oxidation state: in a salt it's usually smaller, and in an alloy it also counts how the atoms share the space.", "Our own script averages the atoms' charges, and gives any maximum of the density on a bond between two like atoms of a non-metal or metalloid to those atoms.", "The remaining notes are on the crystal's structure and ground state.", "r²SCAN+rVV10 puts Cu's and Ag's filled d levels too high, so such a compound's gap is typically 1 to 2 eV too narrow, and can close."], "caution": "The crystal's structure or ground state is in some doubt; see the notes after the results.", "values": {"mean_charges_e": {"Na": 0.88, "Ag": 0.48, "Sr": 1.58, "Br": -0.76}, "charges_of_unlike_sites_e": {"Br1": -0.69, "Br2": -0.81, "Br3": -0.72, "Br4": -0.84, "Br5": -0.75}, "mean_basin_volumes_Å3": {"Na": 10.1, "Ag": 24.0, "Sr": 19.4, "Br": 40.9}}, "structure": {"cell": {"a": 4.343, "b": 17.971, "c": 14.499}, "sites": [["Na", "4a", 0, 0.0628, 0], ["Na", "4a", 0, 0.049, 0.2611], ["Ag", "4a", 0, 0.3845, 0.0101], ["Sr", "4a", 0, 0.2564, 0.6634], ["Br", "4a", 0, 0.0907, 0.6282], ["Br", "4a", 0, 0.2111, 0.3008], ["Br", "4a", 0, 0.2346, 1.0134], ["Br", "4a", 0, 0.4212, 0.6314], ["Br", "4a", 0, 0.4949, 0.8878]], "relaxed_in": "r²SCAN+rVV10", "starting_structure": "a calculated one from the Alexandria database"}, "ground_state": {"method": "r²SCAN+rVV10", "program": "our DFT code", "energy_above_hull_meV_per_atom": 80, "magnetic_order": "none"}, "notes_on_the_results": {"notes": ["The basins leave out 5% of the cell, where the density is under 0.001 electrons per bohr³.", "The remaining notes are on the crystal's structure and ground state.", "The crystal's relaxation moved far from the starting structure."]}, "run_times": {"this_property": ["Our DFT code, r²SCAN+rVV10 single point with Bader charges (18 atoms, 80 k-points): 21 s on 16 vCPUs (Intel Xeon)."]}}